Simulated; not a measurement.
{"formula": "Ce3CoAlS7", "space_group": "P6_3", "property": "a calculation that gave no result", "of": {"calculation": "small strains"}, "method": {"name": "small strains, for the crystal as relaxed in r²SCAN", "program": "The DFT code for the ground state"}, "notes": ["The remaining notes are on the crystal's structure and ground state.", "r²SCAN leaves the 4f electron of trivalent Ce at the Fermi level, which can make an insulator a metal. A partly filled 4f shell has several states in r²SCAN, and a calculation can end in one that is up to 0.1 eV per atom above the lowest.", "Without a U, r²SCAN can turn an insulating sulfide or selenide with moments into a metal, as r²SCAN did GaV₄S₈ in our tests, though most such metals had no gap in HSE06 either.", "r²SCAN can give a metal moments that are too large, or that the real one lacks, and can choose the wrong order."], "caution": "The crystal's structure or ground state is in some doubt; see the notes after the results.", "structure": {"cell": {"a": 9.958, "c": 6.104}, "sites": [["Ce", "6c", 0.1437, 0.3712, 0], ["Co", "2a", 0, 0, 0.3126], ["Al", "2b", "1/3", "2/3", 0.4259], ["S", "2b", "1/3", "2/3", 0.7898], ["S", "6c", 0.0928, 0.2307, 0.5744], ["S", "6c", 0.0967, 0.5756, 0.2786]], "relaxed_in": "r²SCAN", "starting_structure": "a calculated one from the Open Quantum Materials Database"}, "ground_state": {"method": "r²SCAN", "program": "dft", "energy_above_hull_meV_per_atom": 0, "magnetic_order": "ferromagnetic", "kind_of_order_is_decided_in_this_method": false}, "notes_on_the_results": {"notes": ["A strained cell's electrons did not reach self-consistency.", "The remaining notes are on the crystal's structure and ground state.", "The magnetic order is undecided, since the lowest states are too close to rank with confidence."]}, "run_times": {"this_calculation": ["r²SCAN relaxation in a fixed cell for the elastic constants, with its SCF unconverged, 6 runs (24 atoms, 539 k-points, spin-polarised): 13 to 27 min each on 16 vCPUs (AMD EPYC), summing to 2.1 h.", "r²SCAN relaxation in a fixed cell for the elastic constants, with its SCF unconverged, 4 runs (24 atoms, 539 k-points, spin-polarised): 31 to 59 min each on 32 vCPUs (AMD EPYC), summing to 3.0 h.", "r²SCAN relaxation in a fixed cell for the elastic constants, 2 runs (24 atoms, 539 k-points, spin-polarised, 6 steps): 34 to 40 min each on 16 vCPUs (AMD EPYC).", "Together these used 150 vCPU-hours."]}}